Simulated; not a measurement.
{"series": "Cl adatoms on faces of Ru", "what_changes": "the face", "about": "These values are gathered from the members' own records, and the series may have further members that aren't given here. A pair of members is compared in the methods that have both. The methods disagree on it if two put it in opposite orders, each by more than any stated margin, and it's otherwise too close to tell if one is within that margin. Signs are counted likewise. A percentage is null where the mean size is within the margin. Agreement between methods doesn't show that they're right.", "quantities": [{"quantity": "barrier for hopping, in the easiest direction, in eV", "methods_and_checks": ["Plane-wave PAW in the DFT code. Sites and paths were searched on a learned potential that was corrected to each member's first method, and were converged in every semilocal one, while any hybrid's values are single points. A barrier for hopping is the highest saddle on the lowest route that was found from the adatom's lowest site to a copy of it, less that site's energy. On flat faces, mostly of metals, r²SCAN+rVV10's barriers have a median error of 26% against 87 measurements, which misses our mark of 20%."], "members": [{"member": "Ru(0001)", "note": "Its own record lists a doubt.", "r²SCAN+rVV10": 0.211, "PBEsol": 0.25, "RPBE": 0.167}, {"member": "Ru(10-10)", "note": "Its own record lists a doubt.", "PBEsol": 0.411, "r²SCAN+rVV10": 0.394, "RPBE": 0.501}], "agreement": {"margin": 0.02, "all methods": {"on_each_member's_sign": {"agree": 2, "disagree": 0}, "on_each_pair's_order": {"agree": 1, "disagree": 0}}, "PBEsol against r²SCAN+rVV10": {"on_each_member's_sign": {"agree": 2, "disagree": 0}, "on_each_pair's_order": {"agree": 1, "disagree": 0}, "mean_difference": 0.028, "mean_absolute_difference_as_percent_of_the_mean_size": 9.3, "mean_absolute_difference_in_changes_between_members_as_percent_of_their_mean_size": 12.0}, "RPBE against r²SCAN+rVV10": {"on_each_member's_sign": {"agree": 2, "disagree": 0}, "on_each_pair's_order": {"agree": 1, "disagree": 0}, "mean_difference": 0.0315, "mean_absolute_difference_as_percent_of_the_mean_size": 25.0, "mean_absolute_difference_in_changes_between_members_as_percent_of_their_mean_size": 82.5}}}, {"quantity": "adsorption energy, in eV", "methods_and_checks": ["Plane-wave PAW in the DFT code. Sites and paths were searched on a learned potential that was corrected to each member's first method, and were converged in every semilocal one, while any hybrid's values are single points. An adsorption energy is from the clean slab and the free atom, and is negative where the atom binds. Against 26 measured adsorption energies of metal atoms, nearly all on metals, r²SCAN+rVV10's median error is 26% (0.53 eV; always guessing the measured median gives 15%), and it binds too strongly in 21. That misses our mark of 10%."], "members": [{"member": "Ru(0001)", "note": "Its own record lists a doubt.", "r²SCAN+rVV10": -4.139, "PBEsol": -4.25, "RPBE": -3.426}, {"member": "Ru(10-10)", "note": "Its own record lists a doubt.", "PBEsol": -4.232, "r²SCAN+rVV10": -4.117, "RPBE": -3.511}], "agreement": {"margin": 0.02, "all methods": {"on_each_member's_sign": {"agree": 2, "disagree": 0}, "on_each_pair's_order": {"agree": 0, "disagree": 1}}, "PBEsol against r²SCAN+rVV10": {"on_each_member's_sign": {"agree": 2, "disagree": 0}, "on_each_pair's_order": {"agree": 0, "disagree": 0, "too_close_to_tell": 1}, "mean_difference": -0.113, "mean_absolute_difference_as_percent_of_the_mean_size": 2.7, "mean_absolute_difference_in_changes_between_members_as_percent_of_their_mean_size": 18.2}, "RPBE against r²SCAN+rVV10": {"on_each_member's_sign": {"agree": 2, "disagree": 0}, "on_each_pair's_order": {"agree": 0, "disagree": 1}, "mean_difference": 0.659, "mean_absolute_difference_as_percent_of_the_mean_size": 16.0, "mean_absolute_difference_in_changes_between_members_as_percent_of_their_mean_size": 486.4}}}]}